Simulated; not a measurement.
{"formula": "FrCuAm2S4", "space_group": "Cmcm", "property": "band gap", "method": {"name": "HSE06, without phonons or spin–orbit coupling", "program": "our DFT code", "known_error": "We have no test on such magnets, and in our tests on four magnetic dioxides of actinides HSE06 missed the measured gap by 0.3 eV on average."}, "notes": ["With americium this gap may depend on the code: in our one test, of its diiodide, VASP's was 0.4 eV narrower than our DFT code's.", "HSE06 with spin–orbit coupling isn't set up here for magnets.", "Spin–orbit coupling, which is left out, splits a partly filled f shell, and may change this gap markedly.", "The remaining notes are on the crystal's structure and ground state.", "Nearly all the compounds of Am and Fr from which the hull is built are copies of like elements' compounds, so a missing competing phase is likelier than usual.", "A partly filled 5f shell has several states in r²SCAN, and a calculation can end in one that is up to 0.1 eV per atom above the lowest, with another gap and another ranking of the magnetic orders. In our tests, r²SCAN's volumes for metals with moments on americium ran from 4 to 15% too large. In our tests against measurement, r²SCAN bound trivalent americium too weakly, by about 0.8 eV for each Am atom, and tetravalent by 0.4. So it can make americium divalent where it really isn't.", "The ground state's moments on americium are the spins alone, without the orbital moments that spin–orbit coupling brings. In trivalent americium, the usual kind, the orbital moment cancels the spin, so americium may really have no moment.", "DFT can miss strong correlation in the 5f bands of americium, so the real states at the Fermi level may be quite different.", "r²SCAN+rVV10 can give a metal moments that are too large, or that the real one lacks, and can choose the wrong order."], "caution": "The crystal's structure or ground state is in some doubt; see the notes after the results.", "values": {"band_gap_eV": 0.64, "gap_type": "direct", "valence_top_at": "Γ", "conduction_bottom_at": "Γ", "least_direct_gap_eV": 0.64, "band_gap_with_spin_orbit_eV": null}, "structure": {"cell": {"a": 4.058, "b": 14.314, "c": 13.924}, "sites": [["Fr", "4c", 0, 0.1012, 0.25], ["Cu", "4c", 0, 0.8285, 0.25], ["Am", "8f", 0, 0.3662, 0.0565], ["S", "4a", 0, 0, 0], ["S", "4c", 0, 0.4092, 0.25], ["S", "8f", 0, 0.2548, 0.6082]], "relaxed_in": "r²SCAN+rVV10", "starting_structure": "a guess, made by putting other elements into another crystal's structure, with its cell estimated from like compounds, by learned potentials and a fit to DFT's volumes"}, "ground_state": {"method": "r²SCAN+rVV10", "program": "our DFT code", "energy_above_hull_meV_per_atom": 0, "band_gap_eV": 0.0, "band_gap_with_spin_orbit_eV": 0.0, "magnetic_order": "ferromagnetic"}, "notes_on_the_results": {"notes": ["Both edges belong to the majority spin.", "The structure was relaxed as a metal's, since r²SCAN+rVV10 leaves it no gap.", "The remaining notes are on the crystal's structure and ground state.", "Spin–orbit coupling takes the ground state's density of states at the Fermi level from 0.63 to 0.82 per eV per atom. So large a change may come from a sharp peak, and is then unreliable."]}, "run_times": {"this_property": ["Our DFT code, HSE06 single point with band energies, 3 runs (16 atoms, 12 k-points, spin-polarised): from 3.6 min (bands at 4 k-points) to 5.4 min (bands at 8 k-points) on 32 vCPUs (AMD EPYC), summing to 13 min.", "Our DFT code, PBEsol+U single point, 2 runs (16 atoms, 10 k-points, spin-polarised): 16 s to 2.0 min each on 4 vCPUs (AMD EPYC).", "Our DFT code, PBEsol+U search for the lowest filling of the orbitals (16 atoms, 10 k-points, spin-polarised, light settings): 3.6 min on 4 vCPUs (AMD EPYC).", "Together these used 7.3 vCPU-hours."]}}